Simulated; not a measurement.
{"formula": "AgCd2AlTe4", "space_group": "I-42m", "property": "quasiparticle band gap", "method": {"name": "G₀W₀ from r²SCAN with the DFT code's correction for the incomplete basis, without phonons or spin–orbit coupling, but for the values that name the coupling", "program": "The DFT code, with the basis correction from", "known_error": "In our tests on 29 compounds of Ag, G₀W₀ from r²SCAN with the basis correction and the self-energy's diagonal alone missed 16 measured band gaps by 0.2 eV on average (by 7% in the median) and by 0.4 at worst, and was too wide in 4 and too narrow in 12. It lay from 0.27 eV below to 0.70 eV above the 13 measured optical gaps, which excitons can lower, and differed from them by 9% in the median. Spin–orbit coupling was included in those tests."}, "notes": ["For the gap with spin–orbit coupling, each band edge is moved as the coupling moves it in r²SCAN."], "values": {"band_gap_eV": 2.07, "gap_type": "direct", "valence_top_at": "Γ", "conduction_bottom_at": "Γ", "least_direct_gap_eV": 2.07, "numerical_error_eV": 0.25, "quasiparticle_weight_at_valence_top": 0.78, "quasiparticle_weight_at_conduction_bottom": 0.8, "gap_between_the_same_states_in_r²SCAN_eV": 1.45, "gap_between_the_same_states_with_bare_exchange_eV": 7.0, "band_gap_with_spin_orbit_eV": 1.88, "least_direct_gap_with_spin_orbit_eV": 1.88}, "structure": {"cell": {"a": 6.43, "c": 12.526}, "sites": [["Ag", "2a", 0, 0, 0], ["Cd", "4d", 0, 0.5, 0.25], ["Al", "2b", 0, 0, 0.5], ["Te", "8i", 0.2391, 0.2391, 0.3825]], "relaxed_in": "r²SCAN+rVV10", "starting_structure": "a calculated one, made by putting other elements into a structure from the Materials Project or the Crystallography Open Database and relaxing it with the learned potential PET-OMat"}, "ground_state": {"method": "r²SCAN+rVV10", "program": "dft", "energy_above_hull_meV_per_atom": 1, "band_gap_eV": 1.41, "band_gap_with_spin_orbit_eV": 1.21, "magnetic_order": "none"}, "notes_on_the_results": {"notes": ["G₀W₀ starts from r²SCAN without rVV10, whose gap on this structure is 1.45 eV.", "On 64 k-points, with the screening and the empty bands cut off at 100 eV, G₀W₀'s gap is an unconverged 1.94 eV between the final edge states. Extrapolating the mesh, from 32 and 64 points, changes that by +0.01 eV. The DFT code's own correction for the incomplete basis, taken from two further runs on that finer mesh, one without it and one with it and with the program's own choice of bands and screening cutoff, changes it by +0.12 eV. The numerical error is about ±0.25 eV, mostly from the basis. The basis's share of that error isn't measured for this crystal, but is taken as 40% of the correction, and at least 0.25 eV.", "The compact d levels of Ag converge very slowly with the basis in GW, so where they form a band edge, the gap rests on the DFT code's correction for that basis, and may be off by a few tenths of an eV.", "As is usual, this G₀W₀ takes only the self-energy's diagonal, and linearises the quasiparticle equation. The weights Z are from the runs without the basis correction.", "The DFT code gives the quasiparticle levels and their correction for the basis, and our own scripts extrapolate them in k-points and interpolate them onto a denser mesh of k-points."]}, "run_times": {"this_property": ["G₀W₀@r²SCAN quasiparticle energies with their ground state, 2 runs (8 atoms, 651 bands, 100 eV screening cutoff): 40 s (4×4×4 k-mesh) and 47 s (32 k-points) on 16 vCPUs.", "r²SCAN+rVV10 single point with band energies, 2 runs (8 atoms, 32 k-points): 5 s (bands at 8 k-points) and 10 s (bands at 1 k-point) on 4 vCPUs.", "G₀W₀@r²SCAN quasiparticle energies without the basis correction, with their ground state (8 atoms, 4×4×4 k-mesh, 651 bands, 100 eV screening cutoff): 2.4 min on 4 vCPUs (Intel Xeon).", "G₀W₀@r²SCAN quasiparticle energies with the basis correction, with their ground state (8 atoms, 4×4×4 k-mesh, 393 bands, 100 eV screening cutoff): 97 s on 4 vCPUs (Intel Xeon).", "r²SCAN single point, 2 runs (8 atoms): 5 s (32 k-points) and 8 s (147 k-points) on 4 vCPUs.", "r²SCAN single point with band energies, 3 runs (8 atoms, 32 k-points): from 6 s (bands at 3 k-points) to 9 s (bands at 39 k-points) on 4 vCPUs, summing to 21 s.", "r²SCAN+SOC single point with band energies (8 atoms, 32 k-points, with a search for the band edges over many further k-points): 4 s on one H100 GPU.", "Together these used 43 vCPU-minutes and 4 s of an H100."]}}